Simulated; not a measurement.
{"formula": "In7GaO12", "space_group": "C2/c", "property": "barrier to an ion's migration", "of": {"ion": "O", "charge": -2, "mechanism": "vacancy", "path": "the easiest that leads in all three directions"}, "method": {"name": "r²SCAN in a supercell, on paths from nudged elastic bands in the learned potential PET-MAD", "program": "The DFT code, with UPET 0.3.1 and ASE 3.30 for the paths", "known_error": "For doubly charged ions in crystals without moments we have compared only four barriers with measurements, which plain r²SCAN missed by 0.1 to 0.3 eV, three of them too low."}, "notes": ["The barrier is the least energy, above the lowest form of one isolated vacancy, at which the hops that were found join into one network in three directions. The energy to make the vacancy, its binding to other defects, and zero-point motion are left out.", "The supercell has 80 atoms and repeats every 10.0 Å, with the crystal's lattice held. The vacancy is made by removing O²⁻, against a uniform background charge, so no polaron goes with it.", "The potential's own figures and the neighbours at the saddle come from structures that the learned potential PET-MAD relaxed and DFT didn't. The potential was trained on r²SCAN, and has no notion of charge.", "An element's sites are numbered in the order in which the structure lists them.", "The search follows a limited number of forms and hops, and can miss a lower path.", "Fixed settings of the search for hops, unless a run says otherwise: BFGS relaxes the defect's forms to 0.015 eV/Å or for 150 steps, whichever comes first. Each hop is first relaxed halfway along, in up to 5 of the roomiest ways past the atoms in between. Only hops that may bear on a barrier, and a few more, get a band, by one of those ways. Another way gets one only if its middle lies below that band's top, so a lower way can be missed. A band starts with 5 to 9 images between its ends, and has springs of 1 eV/Å² and the improved tangent. FIRE moves it to 0.3 eV/Å or for 25 steps, and then, with its top image climbing and looser limits for the others, to 0.04 eV/Å or for 80 steps. A band that passes a resting place is split there. A top image that hasn't settled is then moved on its own, by BFGS. A hop is given up if its ends relax to other places, if over 0.12 eV/Å is left on its top image, or if an atom jumps over 2.2 Å between images. In a larger cell BFGS relaxes each form and saddle to 0.01 eV/Å or for 110 steps, with a saddle kept from moving along its band. Any band still running 120 minutes into the search is stopped, and so is any relaxation at 180 minutes.", "Fixed settings of DFT's correction of a hop: it takes up to 10 quasi-Newton steps, which start from the potential's force constants and move no atom over 0.2 Å. They end once the next is predicted to change the energy by under 0.02 eV, or 0.06 after the last that is allowed, and that change is added. A saddle whose first forces reach 0.15 eV/Å (rms) is also tested by a step off it, if any step is left.", "The remaining notes are on the crystal's structure and ground state.", "The gap of an oxide of Zn, Cd, In or tetravalent Sn in r²SCAN is often half the real one."], "caution": "Some of these results are doubtful; see the notes after them.", "structure": {"cell": {"a": 14.171, "b": 10.045, "c": 10.043, "beta": 134.84}, "sites": [["In", "4a", 0, 0, 0], ["In", "4e", 0, 0.2204, 0.25], ["In", "4e", 0, 0.7093, 0.25], ["In", "8f", 0.2148, 0.2512, 0.7178], ["In", "8f", 0.2446, 0.4973, 0.5299], ["Ga", "4b", 0, 0.5, 0], ["O", "8f", 0.0841, 0.3729, 0.4545], ["O", "8f", 0.098, 0.1341, 0.7419], ["O", "8f", 0.1269, 0.3665, 0.0392], ["O", "8f", 0.1336, 0.4155, 0.7617], ["O", "8f", 0.1346, 0.1396, 0.2293], ["O", "8f", 0.1398, 0.0983, 0.5065]], "relaxed_in": "r²SCAN", "starting_structure": "an ordered model of a disordered alloy, made by putting other elements into a structure from the Materials Project or the Crystallography Open Database and relaxing it with the learned potential PET-OMat"}, "values": {"barrier_in_all_three_directions_eV": 1.1, "hops_calculated_in_DFT": [{"between": "O4 and O2", "length_Å": 2.85, "saddle_above_the_lowest_form_eV": 0.85}, {"between": "O3 and O1", "length_Å": 2.69, "saddle_above_the_lowest_form_eV": 0.96}, {"between": "O3 and O5", "length_Å": 2.93, "saddle_above_the_lowest_form_eV": 0.98}, {"between": "O4 and O6", "length_Å": 2.93, "saddle_above_the_lowest_form_eV": 0.99}, {"between": "O1 and O1", "length_Å": 2.96, "direction": "in the ac plane", "saddle_above_the_lowest_form_eV": 0.99}, {"between": "O1 and O6", "length_Å": 2.81, "saddle_above_the_lowest_form_eV": 1.0}, {"between": "O3 and O4", "length_Å": 2.7, "saddle_above_the_lowest_form_eV": 1.05}, {"between": "O2 and O2", "length_Å": 2.9, "direction": "along a", "saddle_above_the_lowest_form_eV": 1.07}, {"between": "O4 and O1", "length_Å": 2.67, "saddle_above_the_lowest_form_eV": 1.1}, {"between": "O4 and O1", "length_Å": 3.05, "direction": "along ⟨111⟩", "saddle_above_the_lowest_form_eV": 1.11}, {"between": "O1 and O5", "length_Å": 2.85, "saddle_above_the_lowest_form_eV": 1.21}, {"between": "O6 and O5", "length_Å": 2.76, "saddle_above_the_lowest_form_eV": 1.24}, {"between": "O3 and O1", "length_Å": 3.04, "direction": "along a", "saddle_above_the_lowest_form_eV": 1.25}], "energy_above_the_lowest_form_eV": {"O3": 0.0, "O1": 0.13, "O4": 0.14}, "neighbours_of_the_moving_ion": {"at_the_limiting_saddle": "1 Ga at 1.81 Å and 1 In at 2.04 Å", "nearest_other_atom_there": "O at 2.60 Å", "nearest_Ga_there_had_they_not_moved": "1.57 Å", "nearest_Ga_when_it_is_on_its_lattice_site": "1 at 2.01 Å"}, "by_the_learned_potential_alone": {"barrier_in_all_three_directions_without_size_correction_eV": 1.16, "energies_along_the_limiting_hop_without_size_correction_eV": [0.13, 0.41, 0.87, 1.16, 0.96, 0.46, 0.16], "limiting_hop_bows_by_Å": 0.2}}, "ground_state": {"method": "r²SCAN", "program": "dft", "energy_above_hull_meV_per_atom": 19, "magnetic_order": "none"}, "notes_on_the_results": {"notes": ["As the potential relaxes it in this supercell, without DFT, the vacancy is lowest at O3. It is 0.13 eV higher at O4, 0.16 eV higher at O1, 0.41 eV higher at O2 and 0.44 eV higher at O6.", "For the lowest vacancy, the limiting saddle, the other forms and 11 of the other saddles, DFT's energy is that of a structure which the potential relaxed and DFT didn't, since DFT's forces on it were already small.", "The barrier isn't corrected for the strain between the defect and its periodic copies, which is often worth 0.1 eV. The potential's correction, from a cell of 320 atoms (17.4 Å), wasn't applied, since its energies shift there against each other by up to 0.14 eV, which for an anion's vacancy may come from a change of its charge in the potential, and not from strain. By a sum over point charges, the charge's interaction with its copies makes the barrier too high by about 0.5 eV divided by the static permittivity, which wasn't calculated.", "On the potential's vacancy and saddle, r²SCAN found forces of 0.06 eV/Å (rms), for which the change from relaxing, under 0.02 eV, was only estimated.", "Of 39 candidate hops, the potential has a finished band for 21. With no correction for the cell's size, it has the limiting hop's top at 1.16 eV. The lowest hops that this calculation left to the potential are one from O3 to O4, of 2.90 Å, with its top at 0.68 eV; one from O3 to O2, of 2.82 Å in the ac plane, at 0.74 eV; one from O3 to O4, of 3.08 Å along ⟨011⟩, at 1.37 eV. Those with no finished band include one from O4 to O5, of 3.27 Å, whose roughly relaxed middle lies at 1.60 eV.", "The easiest path, which crosses the crystal along [101], takes 0.99 eV, by a calculation that rests partly on structures which only the potential relaxed.", "In the supercell the potential has 1.04 eV for the saddle that limits its own easiest path, and on the same structures, with no atom moved, a second potential, PET-OMat, has 1.01 eV."]}, "run_times": {"this_property": ["The learned potential PET-MAD, relaxations and nudged elastic bands for a vacancy's hops, then single points of the smaller cell in PET-OMat (79 atoms, at least 21 paths, minima and saddles relaxed again with 319 atoms): 16 min on 16 vCPUs (Intel Xeon).", "The learned potential PET-MAD, finite-difference Hessian to precondition DFT's steps, 16 runs (79 atoms): 56 s to 1.9 min each on 4 vCPUs, summing to 24 min.", "r²SCAN single point, 17 runs (79 atoms, 1 k-point, charged cell): 22 to 31 s each on 4 vCPUs (AMD EPYC), summing to 7.5 min.", "Together these used 6.3 vCPU-hours."]}}